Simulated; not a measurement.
{"formula": "C32H32N2O4S4", "space_group": "P-1", "property": "refractive index and optical absorption", "method": {"name": "r²SCAN+rVV10 by independent particles, moved to HSE06's gap, without excitons, local fields, phonons or spin–orbit coupling", "program": "dft", "known_error": "In our tests on three crystals of molecules or rare-gas atoms the refractive index was 6 to 9% too high, partly because their relaxed cells are denser than the measured ones."}, "notes": ["Local fields, which are strong in a molecule or a molecular ion, would lower the index most along its bonds, and can halve the birefringence, though they hardly changed a carbonate's.", "The onsets rest on HSE06's gap, which is too narrow in such crystals, and leave out excitons, which lower a real edge and so take back much of that error, or reverse it. In our two tests, that gap lay 0.3 and 0.4 eV above the measured edge of absorption.", "Coordinates of k are in the reciprocal axes of the conventional cell."], "caution": "The crystal's structure or ground state is in some doubt; see the notes after the results.", "structure": {"cell": {"a": 5.03, "b": 5.376, "c": 27.312, "alpha": 92.12, "beta": 97.3, "gamma": 95.91}, "sites": [["C", "2i", -0.0483, 0.2835, 0.4415], ["C", "2i", -0.0645, 0.4377, 0.2395], ["C", "2i", 0.0736, 0.5278, 0.524], ["C", "2i", 0.2034, 0.2182, 0.721], ["C", "2i", 0.0264, 0.6974, 0.3101], ["C", "2i", 0.2292, 0.7179, 0.602], ["C", "2i", 0.2481, 0.9497, 0.9368], ["C", "2i", 0.1079, 0.4902, 0.2878], ["C", "2i", 0.3536, 0.2386, 0.8465], ["C", "2i", 0.1938, 0.7084, 0.9631], ["C", "2i", 0.3962, 0.5283, 0.6016], ["C", "2i", 0.4609, 0.3714, 0.8037], ["C", "2i", 0.577, 0.2044, 0.8885], ["C", "2i", 0.3191, 0.3877, 0.3152], ["C", "2i", 0.5164, 0.9675, 0.9161], ["C", "2i", 0.3982, 0.5235, 0.3601], ["H", "2i", 0.2335, 0.8074, 0.1269], ["H", "2i", 0.2446, 1.112, 0.9622], ["H", "2i", 0.2387, 0.8485, 0.6335], ["H", "2i", 0.0846, 0.9604, 0.9067], ["H", "2i", 0.0057, 0.7017, 0.9793], ["H", "2i", 0.0991, 0.1509, 0.4479], ["H", "2i", 0.1995, 0.3438, 0.8598], ["H", "2i", 0.254, 1.0558, 0.8322], ["H", "2i", 0.356, 0.6875, 0.9928], ["H", "2i", 0.5527, 0.5619, 0.8145], ["H", "2i", 0.1781, 0.5453, 0.9373], ["H", "2i", 0.3206, 1.045, 0.0537], ["H", "2i", 0.4836, 0.1961, 0.1092], ["H", "2i", 0.3881, 0.631, 0.0857], ["H", "2i", 0.6127, 0.267, 0.7895], ["H", "2i", 0.4121, 0.2261, 0.304], ["O", "2i", -0.0511, 0.282, 0.207], ["O", "2i", 0.3341, 0.045, 0.7141], ["N", "2i", 0.2508, 0.3861, 0.7624], ["S", "2i", 0.3259, 0.3496, 0.5466], ["S", "2i", 0.2103, 0.7756, 0.366]], "relaxed_in": "r²SCAN+rVV10", "starting_structure": "a measured one from the Crystallography Open Database"}, "values": {"refractive_index_at_long_wavelengths": 2.01, "electronic_permittivity": 4.18, "refractive_index_at_589_nm": 2.37, "refractive_index_at_589_nm_by_polarisation": {"at 51° from c": 1.59, "at 38° from a": 3.39, "at 40° from b": 2.08}, "birefringence_at_long_wavelengths": 0.933, "birefringence_at_589_nm": 1.801, "abbe_number": null, "onset_of_direct_absorption_at_1_per_μm_eV": 1.85, "onset_above_band_gap_eV": 0.03, "onset_of_direct_absorption_at_10_per_μm_eV": 1.87, "direct_absorption_at_589_nm_per_μm": 21, "efficiency_of_an_ideal_solar_cell_0.5_μm_thick_by_direct_absorption_percent": 21.0}, "ground_state": {"method": "r²SCAN+rVV10", "program": "dft", "energy_above_hull_meV_per_atom": 169, "magnetic_order": "none"}, "notes_on_the_results": {"notes": ["Every transition is moved up by 0.50 eV, which makes the least direct gap 1.85 eV, as in HSE06. The band gap in HSE06 is 1.82 eV, and without phonons nothing is absorbed between the two.", "The transition across r²SCAN+rVV10's least direct gap, at the zone-boundary point k = (−0.5, 0.5, 0.5), is allowed: its Kane energy 2|p|²/m is 1.21 eV, as a mean over polarisations.", "Some polarisation reaches 1 per μm at 1.85 eV, but from 2.50 to 2.72 eV none does, and only at 3.21 eV do they all. The first polarisation lies at 47° from a and the last at 48° from a, 86° apart. In between, the strongest absorption falls back to 0.00 per μm, at 2.63 eV.", "Up to 9 eV, the mean ε₂, smoothed by 0.1 eV, has 5 peaks, of which the lowest in energy and the most prominent are 6.7 at 2.1 eV, 1.2 at 3.2 eV, 2.7 at 4.4 eV and 2.4 at 8.0 eV.", "Light of 589 nm lies above the direct gap, so the index there is the real part of a complex one, which we haven't tested and which can change fast with the wavelength. The mean index doesn't rise from 656 nm to 486, where it is 2.82 and 1.26, so it has no Abbe number.", "The mean indices, the absorption, its onsets and the efficiency are from n and k averaged over the three principal polarisations, whose permittivities are the eigenvalues of the complex tensor. The electronic permittivity is the mean of those eigenvalues in the static limit, and so needn't be the mean index squared. At 589 nm the three polarisations have indices of 1.59, 2.07 and 3.46, and coefficients 4πk/λ of 0.58, 0.32 and 61 per μm. The principal polarisations aren't all linear here, so their indices differ from those of linear ones, which give the birefringence. The onsets that are given for single polarisations are for linear ones, which needn't be these. Where the polarisations differ much, a real film or powder can be far from their mean, depending on its grains' size and orientation.", "Sunlight (AM1.5G) offers 19.1 mA/cm² above the band gap of 1.82 eV, of which a film 500 nm thick on a mirror, with no reflection at its front, absorbs 15.0. With only the radiative loss of a perfect absorber with that gap, a film's efficiency would be 21.0%.", "At photon energies where a polarisation has a negative ε₁ and an ε₂ under 0.05, it reflects light and hardly absorbs it, so its k counts as zero in the absorption, the onsets and the efficiency. That holds for a uniform film, and for these smeared lines, which have no far tails. Lines with tails could absorb much of that light, and so could a film of very fine grains, unless all three ε₁ are negative. Counting that k would raise the efficiency from 21.0 to 24.3%.", "The remaining notes are on the crystal's structure and ground state.", "The crystal's relaxation moved far from the starting structure.", "Its volume ends 9% smaller than in the measured structure from which it began. The calculation leaves out thermal and zero-point expansion.", "In our tests on crystals of molecules, so narrow a gap in r²SCAN+rVV10 was typically 25 to 40% narrower than HSE06's, which may itself be too narrow."]}, "run_times": {"this_property": ["HSE06 single point with band energies (74 atoms, 12 k-points, bands at 7 k-points): 70 s on 32 vCPUs (Intel Xeon).", "r²SCAN+rVV10 single point with independent-particle optics (74 atoms, 30 k-points, 15-point k-mesh for the optics, 286 bands, k·p interpolation between the k-points): 82 s on 16 vCPUs (Intel Xeon).", "r²SCAN+rVV10 single point with independent-particle optics (74 atoms, 30 k-points, 1 k-point for the optics, 88 empty bands): 98 s on 16 vCPUs (Intel Xeon).", "Together these used 85 vCPU-minutes."]}}